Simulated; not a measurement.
{"formula": "WAl5", "space_group": "P6_322", "property": "surface energy and work function", "of": {"face": "(0 0 0 1)", "terminations": ["3 Al, with WAl2 at 2.21 Å beneath it as cut", "WAl2, with 3 Al at 2.21 Å beneath it as cut"]}, "method": {"name": "r²SCAN on a slab", "program": "dft", "known_error": "In our r²SCAN tests, work functions were 0.2 eV too low on average and up to 0.7 (37 faces of 16 crystals), and five elements' mean surface energies within 21% of measurement; compounds' are untested."}, "notes": ["The surface stress is rough: in our test on one face of a metal, it went from 0.8 to 1.9 N/m with the mesh and the thickness.", "The cut breaks 29.2 Al–Al (2.73 to 2.75 Å) and 14.6 W–Al (2.73 Å) bonds per nm², for the two new faces together.", "The slab's two sides differ, so its energy and stress are their means, and any pair of numbers is in the order of the terminations.", "The slab is bare and stoichiometric. A learned potential (PET-OMat) chose its cut and starting positions, from which r²SCAN relaxed it, with its middle held. A reconstruction may have been missed, and no other thickness was tried.", "The values leave out spin–orbit coupling."], "caution": "Some of these results are doubtful; see the notes after them.", "structure": {"cell": {"a": 4.869, "c": 8.831}, "sites": [["W", "2c", "1/3", "2/3", 0.25], ["Al", "2b", 0, 0, 0.25], ["Al", "2d", "1/3", "2/3", 0.75], ["Al", "6g", 0.6629, 0, 0]], "relaxed_in": "r²SCAN", "starting_structure": "a calculated one from the Materials Project", "slab": {"atoms": 24, "thickness_A": 17.7, "surface_cell": {"a": 4.87, "b": 4.87, "gamma": 120.0}}}, "values": {"mean_surface_energy_J_per_m2": 1.74, "work_function_eV": [4.32, 4.24], "mean_tensile_surface_stress_averaged_over_directions_N_per_m": 3.7, "outer_atoms_move_out_from_slab_middle_A": [{"Al": 0.1}, {"W": -0.16, "Al": 0.14}]}, "ground_state": {"method": "r²SCAN", "program": "dft", "energy_above_hull_meV_per_atom": 0, "magnetic_order": "none"}, "notes_on_the_results": {"notes": ["The final run, on a finer mesh than the relaxation's, leaves forces of up to 0.10 eV/Å, so the moves are rough."]}, "run_times": {"this_property": ["The learned potential PET-OMat, screening and relaxations of candidate slabs, 3 runs (at most 112 atoms): from 26 s (1 face) to 2.6 min (14 faces) on 16 vCPUs (AMD EPYC), summing to 4.0 min.", "r²SCAN relaxation in a fixed cell, 4 runs (cell with vacuum): from 68 s (24 atoms, 64 k-points, 5 steps) to 4.1 min (36 atoms, 40 k-points, 5 steps) on 16 vCPUs, summing to 11 min.", "r²SCAN single point, 6 runs: from 12 s (12 atoms, 1,323 k-points) to 2.0 min (60 atoms, 49 k-points, cell with vacuum) on 16 vCPUs, summing to 5.5 min.", "r²SCAN single point (12 atoms, 1,152 k-points): 26 s on 4 vCPUs (Intel Xeon).", "Together these used 5.4 vCPU-hours.", "These runs were for 4 cuts of its faces together."]}}